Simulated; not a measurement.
{"formula": "BaAu3", "space_group": "Pmmm", "property": "Mössbauer parameters", "of": {"nucleus": "197Au"}, "method": {"name": "r²SCAN", "program": "dft", "known_error": "Those of linear gold(I) were 11 to 38% too small, and those of square-planar gold(III) up to 1.9 mm/s off, most of all where the measured one is near zero."}, "notes": ["Spin–orbit coupling is left out, which can move the gradients at and beside Au. In our tests it moved some heavy elements' by next to nothing, and Bi's in Bi₂Se₃ by over half.", "Where the asymmetry is near 1, the signs and Vzz's axis say little.", "The line was fitted to shifts from −1.47 to +2.45 mm/s, so one outside that range may be further off."], "values": {"sites": {"Au1": {"isomer_shift_mm_per_s": null, "quadrupole_splitting_mm_per_s": -3.79, "Vzz_1e21_V_per_m2": -33.7, "asymmetry": 0.62, "Vzz_axis": "along b"}, "Au2": {"isomer_shift_mm_per_s": null, "quadrupole_splitting_mm_per_s": 4.1, "Vzz_1e21_V_per_m2": 34.7, "asymmetry": 0.86, "Vzz_axis": "along a"}}}, "structure": {"cell": {"a": 4.28, "b": 4.833, "c": 5.39}, "sites": [["Ba", "1a", 0, 0, 0], ["Au", "1d", 0.5, 0, 0.5], ["Au", "2t", 0.5, 0.5, 0.2477]], "relaxed_in": "r²SCAN", "starting_structure": "a calculated one from the Alexandria database"}, "ground_state": {"method": "r²SCAN", "program": "dft", "energy_above_hull_meV_per_atom": 40, "magnetic_order": "none"}, "notes_on_the_results": {"notes": ["The parameters are for atoms at rest. Velocities are for the γ ray of 77.3 keV. The splitting has the sign of eQVzz, for the ground level's tabulated quadrupole moment Q of +547 mb (Stone, IAEA, INDC(NDS)-0833, 2021). A site's number counts its element's sites in the structure's order.", "At Au1 the isomer shift comes out as +4.91 mm/s.", "At Au2 the isomer shift comes out as +4.14 mm/s.", "By Löwdin's projections in the DFT code, Au1's d orbitals hold 9.76 electrons, and dxy + dx²−y² − (dxz + dyz)/2 − dz² is +0.03, with z along the axis of Vzz; Au2's d orbitals hold 9.73 electrons, and dxy + dx²−y² − (dxz + dyz)/2 − dz² is −0.06, with z along the axis of Vzz. These counts move charge from anions to cations, so they compare only between sites with like neighbours, and to about 0.03 electron. A positive imbalance makes Vzz more positive, but uneven p orbitals, which aren't counted, often outweigh it.", "The isomer shift is against a source in Pt, from the density at the nucleus by a straight line that is fitted to the measured shifts of 12 sites. It misses those by nearly a fifth of their range, so the shift isn't given as a value.", "The remaining notes are on the crystal's structure and ground state.", "Another structure of this formula, one from Alexandria in space group Pnma, lies 10 meV per atom below the crystal."]}, "run_times": {"this_property": ["r²SCAN single point with electric field gradients (4 atoms, 9,044 k-points): 68 s on 16 vCPUs (Intel Xeon).", "r²SCAN single point with electric field gradients on a coarser k-mesh as a check (4 atoms, 3,432 k-points): 45 s on 4 vCPUs (Intel Xeon).", "r²SCAN single point (4 atoms, 1,944 k-points): 71 s on 4 vCPUs (Intel Xeon).", "Together these used 26 vCPU-minutes."]}}